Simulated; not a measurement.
{"formula": "In3AsSe6", "space_group": "P-1", "property": "point defect", "of": {"defect": "Se on In's site", "site": ["In", "2i", 0.347, 0.6409, 0.6429]}, "method": {"name": "HSE06 supercell at one k-point, with the atoms held where r²SCAN+rVV10 left them after a search in PBEsol, and corrected for its size", "program": "VASP 6.6.1, with our DFT code for the band gap and the permittivities, and pydefect 0.10.1 for the correction", "known_error": "This sort of defect wasn't checked systematically, but donors' levels deeper than 0.1 eV were 0.3 eV from measured ones on average, and anion vacancies' 0.5 eV."}, "notes": ["Charges from +3 to −1 were calculated, in a supercell of 60 atoms whose images lie 12.1 Å apart. There, at one mean-value k-point, away from Γ, VASP relaxed 21 defect structures with PBEsol, and then, with r²SCAN+rVV10, the best at each charge that the defect held. A relaxation stops, often at its first step in the second functional, once it is predicted to gain under 4 meV more in the first or 8 meV in the second, and that gain is counted. One that runs out of steps may have up to 50 meV left. The size correction (after Kumagai and Oba) uses a static permittivity of 13.2 to 18.9 by axis. Of three sites it is on the one that is lowest at a charge of +3, by 0.15 and 0.17 eV in PBEsol. Its other charges were started only there, and on another site its levels may differ.", "Only the nearest neighbours are listed, so longer bonds may be left out."], "caution": "The crystal's structure or ground state is in some doubt; see the notes after the results.", "values": {"host_band_gap_eV": 1.41, "stable_charges": [1, -1], "transition_levels": [{"charges": "+1/-1", "above_valence_band_eV": 0.75, "below_conduction_band_eV": 0.66}]}, "structure": {"cell": {"a": 4.043, "b": 11.41, "c": 12.851, "alpha": 108.5, "beta": 92.4, "gamma": 102.27}, "sites": [["In", "2i", 0.0411, 0.1721, 0.1185], ["In", "2i", 0.2369, 0.6769, 0.2775], ["In", "2i", 0.347, 0.6409, 0.6429], ["As", "2i", 0.1261, 0.0899, 0.7663], ["Se", "2i", 0.0459, 0.192, 0.3383], ["Se", "2i", 0.2651, 0.5461, 0.4054], ["Se", "2i", 0.2572, 0.9506, 0.0939], ["Se", "2i", 0.2898, 0.3358, 0.8579], ["Se", "2i", 0.2704, 0.9144, 0.3806], ["Se", "2i", 0.3694, 0.6657, 0.8599]], "relaxed_in": "r²SCAN+rVV10", "starting_structure": "a calculated one from the Alexandria database"}, "ground_state": {"method": "r²SCAN+rVV10", "program": "our DFT code", "energy_above_hull_meV_per_atom": 35, "magnetic_order": "none"}, "notes_on_the_results": {"notes": ["VASP then ran HSE06 on three of the defect's structures and on the perfect cell, with the atoms held. Those are the states that were stable in r²SCAN or might become so, and the hybrid hasn't tested any other charge. The valence-band top is the perfect cell's highest level, moved by r²SCAN's step from its k-point to the true top, and the gap of 1.4 eV is HSE06's by our DFT code.", "As the Fermi level rises through the gap, the defect's charge goes from +1 to −1. (+1/−1) lies 0.75 eV above the valence-band top and 0.66 eV below the conduction-band bottom. It takes more than one electron at once (negative U), and there the charge 0 lies 0.13 eV higher.", "Counting from the valence-band top, the study from r²SCAN+rVV10's energies, in the same gap, has (+1/−1) at 0.67 eV.", "At a charge of +1, it has 6 Se at 2.50 to 2.96 Å, where In had 6 Se at 2.69 to 2.87 Å. At a charge of −1, it has 2 Se at 2.39 Å and 1 In at 2.86 Å, where In had 6 Se at 2.69 to 2.87 Å (of which 4 Se are now 3.40 to 3.81 Å away), and lies 1.4 Å off the site, and one Se atom has moved 1.0 Å away from the defect's site.", "The remaining notes are on the crystal's structure and ground state.", "The crystal's relaxation moved far from the starting structure.", "The crystal's strongest bonds, judged by their lengths, formed layers before its relaxation, and now form a three-dimensional network.", "At its size, the gap in r²SCAN+rVV10 is typically 20 to 40% too narrow, by our tests, and can be under half the real one."]}, "run_times": {"this_property": ["Our DFT code, r²SCAN single point, 2 runs (20 atoms): 23 s (20 k-points) and 40 s (90 k-points) on 4 vCPUs.", "Our DFT code, r²SCAN single point with band energies, 3 runs (20 atoms, 20 k-points): from 16 s (bands at 30 k-points) to 25 s (bands at 75 k-points) on 16 vCPUs, summing to 66 s.", "Our DFT code, r²SCAN single point with band energies, 2 runs (20 atoms): 33 s (48 k-points, bands at 4 k-points) and 1.9 min (20 k-points, bands at 61 k-points) on 4 vCPUs.", "Our DFT code, HSE06 single point with band energies (20 atoms, 24 k-points, bands at 6 k-points): 3.7 min on 32 vCPUs (AMD EPYC).", "Our DFT code, r²SCAN DFPT Γ-point phonons, permittivity and Born charges with their ground state (20 atoms, 32 k-points, further k-points of its own for the field's response): 5.3 min on 16 vCPUs (Intel Xeon).", "pydefect, finite-size charge corrections, 22 runs: 2 to 3 s each on 4 vCPUs, summing to 55 s.", "Its runs, timed or not, include those on the perfect crystal, and the semilocal search for the defect's structures."]}}